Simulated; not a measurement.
{"material": "amorphous As₂₂Te₄₉S₂₉", "nominal_atomic_percent": {"As": 22.0, "S": 29.0, "Te": 49.0}, "how_its_cells_were_made": "A learned potential (a NEP) cooled 6 melts of about 100 atoms (starting temperature 1200 K) at 0.7 K/ps, under 0.3 GPa, and another, PET-MAD, annealed them. VASP, in r²SCAN+rVV10 without spin, then relaxed each glass's atoms and volume at 0 K. The melts were cooled under a load, which was chosen to bring six trial glasses near their measured densities. So fast a quench leaves more disorder than a real glass has, and the composition may really crystallise or unmix.", "cell": "Number 5 of 6. One cell's values scatter about the glass's.", "atoms_in_the_cell": {"As": 22, "S": 29, "Te": 49}, "structure": {"method": "A learned potential's quench, last relaxed in r²SCAN+rVV10 by our DFT code.", "cubic_cell_side_angstrom": 14.576, "positions_angstrom": {"As": [[2.45, 9.74, 3.75], [6.42, 8.74, 0.57], [5.15, 14.49, 12.58], [7.46, 1.21, 9.02], [6.98, 5.62, 0.52], [5.53, 11.44, 3.97], [11.03, 12.89, 13.4], [8.55, 3.08, 2.46], [4.18, 11.48, 12.42], [6.46, 0.57, 5.58], [10.02, 9.2, 5.06], [6.84, 13.71, 2.11], [2.91, 8.37, 0.55], [9.59, 12.51, 5.18], [2.08, 1.11, 14.18], [2.6, 14.0, 7.43], [6.64, 6.15, 8.72], [8.78, 10.64, 13.25], [5.4, 13.41, 8.59], [0.73, 1.34, 5.37], [2.56, 12.04, 0.6], [3.81, 6.08, 10.45]], "S": [[6.06, 12.45, 13.26], [4.36, 10.01, 2.56], [4.74, 7.46, 8.76], [7.61, 7.12, 10.53], [7.41, 13.67, 9.77], [7.92, 0.23, 3.84], [10.55, 11.0, 3.8], [4.09, 0.18, 0.06], [5.1, 10.43, 10.6], [4.84, 13.57, 3.16], [2.32, 4.76, 9.41], [9.4, 12.01, 0.3], [6.04, 7.08, 2.05], [7.35, 11.51, 2.66], [7.8, 7.4, 13.91], [1.08, 0.6, 8.38], [3.41, 10.7, 9.48], [14.42, 6.86, 7.96], [3.61, 13.44, 11.32], [5.64, 4.66, 10.1], [9.97, 7.87, 3.27], [8.95, 5.1, 1.45], [2.86, 0.66, 5.48], [8.34, 0.95, 6.86], [9.88, 11.92, 11.73], [4.61, 8.58, 13.65], [1.44, 10.11, 0.26], [6.13, 13.02, 6.43], [5.23, 1.13, 8.49]], "Te": [[10.84, 8.87, 13.84], [10.17, 1.62, 0.92], [13.88, 11.5, 3.23], [6.71, 4.08, 5.04], [10.7, 3.33, 10.69], [0.12, 4.93, 10.85], [2.41, 6.89, 3.68], [7.34, 9.13, 5.48], [12.51, 5.59, 9.0], [4.38, 3.2, 2.76], [13.36, 2.15, 13.77], [10.04, 6.44, 6.86], [9.14, 8.76, 9.59], [0.79, 13.4, 13.73], [8.85, 3.85, 6.88], [11.27, 14.54, 4.61], [0.21, 9.59, 11.57], [12.42, 13.59, 2.28], [1.78, 12.7, 3.13], [12.94, 3.22, 2.87], [14.13, 6.88, 4.02], [8.62, 0.91, 13.31], [1.03, 2.37, 2.91], [14.01, 1.26, 11.3], [6.4, 2.26, 1.14], [4.32, 3.86, 13.0], [3.57, 6.82, 6.31], [12.76, 10.85, 13.91], [13.84, 6.45, 0.27], [13.78, 8.43, 6.25], [3.39, 10.16, 6.18], [13.88, 12.59, 9.55], [11.82, 14.21, 10.68], [12.31, 4.76, 12.83], [12.57, 3.35, 5.71], [0.59, 3.75, 6.46], [8.31, 3.34, 12.04], [11.1, 5.9, 4.32], [1.93, 8.73, 9.56], [1.54, 6.85, 13.36], [1.16, 11.78, 6.73], [3.03, 4.81, 0.61], [10.68, 11.99, 7.56], [7.51, 10.41, 7.9], [4.39, 4.19, 6.58], [2.68, 2.0, 11.72], [12.67, 10.03, 9.85], [12.95, 13.62, 7.01], [11.45, 7.45, 11.38]]}}, "density": {"method": "The volume that VASP's r²SCAN+rVV10 gave after the learned potential's quench.", "known_error": "It was about 4% under the measured density in 32 chalcogenide glasses and films.", "g_per_cm3": 4.74}, "thermal_conductivity": {"method": "Calculated by the harmonic theory of Allen and Feldman, in r²SCAN+rVV10 without spin, by our plane-wave PAW DFT code. That relaxed the cell's atoms again at its volume, to 0.003 eV/Å, and found its force constants by perturbation theory, at 300 eV and Γ. They were interpolated to 4×4×4 wavevectors, with the long-ranged forces of the Born charges. A mode's diffusivity sums its couplings to the others by the heat flux, and we gave that sum's delta function a Gaussian's standard deviation of 0.36 meV, which is four spacings of the lower half of the modes. The modes have Bose–Einstein statistics, and the structure is frozen at every temperature. Anharmonicity, the long free paths of sound waves, any electrons' heat and a film's interfaces are left out.", "known_error": "It usually reads low, and it failed its check on changes. For about 35 chalcogenide glasses and films at room temperature, it gave a median of about 0.75 of the measured value, and 0.6 to 1.15 for eight in ten. Most bulk selenides read about 0.7, as did Ge₂Sb₂Te₅, the best-measured film, while one laboratory's films and two Te-rich glasses mostly read high. It followed the changes among bulk Ge–Ga–Se glasses, but among like tellurides it did worse than assuming none. Other temperatures are unchecked, and many such glasses soften or crystallise below 600 K.", "at_300_k_w_per_m_k": 0.134, "along_x_y_and_z_at_300_k_w_per_m_k": [0.135, 0.15, 0.117], "by_temperature_w_per_m_k": {"100 K": 0.123, "150 K": 0.129, "200 K": 0.132, "250 K": 0.133, "300 K": 0.134, "400 K": 0.134, "500 K": 0.135, "600 K": 0.135}}, "dielectric_response": {"method": "Perturbation theory in r²SCAN+rVV10 by our DFT code, on one shifted k-point, with the ions' part from the harmonic modes at Γ. One soft mode can dominate that part in a cell.", "known_error": "These weren't checked against measurements, and defect levels in a quenched cell's gap can inflate them. In 99 chalcogenide cells the electronic constant was a median 6% above that of a method in VASP, and the static one 9%. In this cell, the program warned that the k-points may be too few for this response.", "electronic_dielectric_constant": 13.3, "static_dielectric_constant": 23.8, "mean_born_charges_e": {"As": 2.3, "S": -1.73, "Te": -0.01}}, "run_times": ["r²SCAN+rVV10 relaxation, perturbation theory with a field and Allen–Feldman sums in our DFT code (100 atoms): 1,288 s on 16 vCPUs (Intel Xeon)."]}